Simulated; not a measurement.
{"formula": "Au5ZnAl2", "space_group": "C2/c", "property": "orbital make-up of the electronic states", "method": {"name": "r²SCAN, with Löwdin's projections of the states", "program": "our DFT code", "known_error": "In our tests on 61 crystals, our DFT code and VASP agreed within 0.05 eV on a centre and 1 point on a share nine times in ten, but another choice of orbitals often changes a share by 10 to 60% of itself, and typically moves a centre by 0.1 eV, or by 0.3 for an early metal's d and 0.7 for a metal's p."}, "notes": ["Our DFT code projects the states on free atoms' orbitals, made orthogonal by Löwdin's method, and our own script averages over energy, so counts and shares are approximate.", "A shell's centre is the mean energy of the middle 80% of its filled states, over all its element's atoms, and its marks are the means around their 10% and 90% points. Its count includes its share of the bonds, so a formally empty shell has one too.", "In our tests against measurement (in arXiv:1505.05245 and arXiv:2007.11150), r²SCAN put the d states of Zn and Cd 1.6 to 3.2 eV too high.", "Energies are from the Fermi level, and states are counted down to −12 eV, or −17 for Zn 3d and Al 3p. A shell may have gaps between its marks, so its centre is a mean and needn't be a level. Weight in a distant band can pull a mark far out, and the centre too.", "Densities of states are of both spins, and are converged to about 5%, except beside narrow peaks and in dips. Those at the Fermi level are averaged over about 0.1 eV, so beside a steep edge they take in its tail.", "These states are calculated without spin–orbit coupling, which would split Au 5d."], "caution": "Some of these results are doubtful; see the notes after them.", "values": {"filled_shells": {"Au 5d": {"electrons_per_atom": 9.7, "centre_eV": -5.12, "lower_mark_eV": -6.9, "upper_mark_eV": -3.3}, "Zn 3d": {"electrons_per_atom": 10.0, "centre_eV": -7.75, "lower_mark_eV": -8.2, "upper_mark_eV": -6.6}, "Al 3p": {"electrons_per_atom": 2.5, "centre_eV": -4.27, "lower_mark_eV": -8.0, "upper_mark_eV": -0.7}}, "states_at_the_fermi_level_per_eV_per_atom": 0.3, "mean_states_per_eV_per_atom_in_ranges_from_the_fermi_level": {"−1.5 to 0 eV": 0.28, "−0.3 to 0 eV": 0.28, "0 to 0.3 eV": 0.29, "0 to 1.5 eV": 0.29}, "shares_at_the_fermi_level_percent": {"Al 3p": 31, "Au 5d": 17, "the rest": 51}, "states_at_the_fermi_level_per_eV_per_atom_of_its_element": {"Au 5d": 0.083, "Zn 3d": 0.009, "Al 3p": 0.38}}, "structure": {"cell": {"a": 12.598, "b": 5.18, "c": 8.817, "beta": 101}, "sites": [["Au", "4e", 0, 0.5675, 0.25], ["Au", "8f", 0.0718, 0.0592, 0.1321], ["Au", "8f", 0.2093, 0.4254, 0.6933], ["Zn", "4c", 0.25, 0.25, 0], ["Al", "8f", 0.1299, 0.2501, 0.4241]], "relaxed_in": "r²SCAN", "starting_structure": "a calculated one from the Alexandria database"}, "ground_state": {"method": "r²SCAN", "program": "our DFT code", "energy_above_hull_meV_per_atom": 91, "magnetic_order": "none"}, "notes_on_the_results": {"notes": ["Within 1.5 eV of the Fermi level the density of states, per eV and atom and averaged over about 0.1 eV, is highest (0.31) at the lower end of that range. Within 1.5 eV of the Fermi level it is lowest (0.26) at −0.50 eV.", "The rest of the states lies in shells that aren't named, such as most elements' outer s, or in no orbital, as between the atoms. At the Fermi level it is so large that the named shells are a poor description. Most metals' empty p shells aren't projected on, so their neighbours' counts and shares take in part of that weight."]}, "run_times": {"this_property": ["Our DFT code, r²SCAN single point with density of states (16 atoms, 256 k-points, 1,568-point k-mesh for the density of states): 2.5 min on 16 vCPUs (Intel Xeon)."]}}